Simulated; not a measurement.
{"formula": "Y4BCl5", "space_group": "C2/m", "property": "Bader charges", "method": {"name": "r²SCAN+rVV10, with Bader's analysis of the density", "program": "our DFT code", "known_error": "In our tests on over 100 crystals, our DFT code's and VASP's mean charges of an element differed by 0.01 e in the median, and by about 0.3 e at most, in perchlorates, where our DFT code's match a calculation with all the electrons."}, "notes": ["Sites are numbered by element in the order of the structure's list, and are given only where an element's atoms differ by 0.05 e or more.", "A Bader charge is not an oxidation state: in a salt it's usually smaller, and in an alloy it also counts how the atoms share the space.", "Our own script averages the atoms' charges, and gives any maximum of the density on a bond between two like atoms of a non-metal or metalloid to those atoms.", "Electrons between the atoms, as in an electride, count as an atom's unless the density has a maximum there."], "values": {"mean_charges_e": {"Y": 1.7, "B": -2.62, "Cl": -0.84}, "charges_of_unlike_sites_e": {"Cl1": -0.87, "Cl2": -0.86, "Cl3": -0.81}, "mean_basin_volumes_Å3": {"Y": 15.9, "B": 24.4, "Cl": 30.3}}, "structure": {"cell": {"a": 16.946, "b": 3.802, "c": 7.719, "beta": 104.39}, "sites": [["Y", "4i", 0.1505, 0, 0.0861], ["Y", "4i", 0.5007, 0, 0.221], ["B", "2a", 0, 0, 0], ["Cl", "2c", 0, 0, 0.5], ["Cl", "4i", 0.3284, 0, 0.1618], ["Cl", "4i", 0.3305, 0, 0.6555]], "relaxed_in": "r²SCAN+rVV10", "starting_structure": "a calculated one from the Open Quantum Materials Database"}, "ground_state": {"method": "r²SCAN+rVV10", "program": "our DFT code", "energy_above_hull_meV_per_atom": 10, "magnetic_order": "none"}, "run_times": {"this_property": ["Our DFT code, r²SCAN+rVV10 single point with Bader charges (10 atoms, 450 k-points): 17 s on 16 vCPUs (Intel Xeon)."]}}